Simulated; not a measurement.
{"formula": "Zr2PtAl2", "space_group": "P4/mbm", "property": "Bader charges", "method": {"name": "r²SCAN, with Bader's analysis of the density", "program": "our DFT code", "known_error": "In our tests on over 100 crystals, our DFT code's and VASP's mean charges of an element differed by 0.01 e in the median, and by about 0.3 e at most, in perchlorates, where our DFT code's match a calculation with all the electrons."}, "notes": ["A Bader charge is not an oxidation state: in a salt it's usually smaller, and in an alloy it also counts how the atoms share the space.", "Our own script averages the atoms' charges, and gives any maximum of the density on a bond between two like atoms of a non-metal or metalloid to those atoms.", "Electrons between the atoms, as in an electride, count as an atom's unless the density has a maximum there.", "The values leave out spin–orbit coupling."], "structure": {"cell": {"a": 6.479, "c": 4.349}, "sites": [["Zr", "4g", 0.1694, 0.6694, 0], ["Pt", "2b", 0, 0, 0.5], ["Al", "4h", 0.3601, 0.8601, 0.5]], "relaxed_in": "r²SCAN", "starting_structure": "a calculated one from the Alexandria database"}, "values": {"mean_charges_e": {"Zr": 1.29, "Pt": -3.4, "Al": 0.41}, "mean_basin_volumes_Å3": {"Zr": 16.1, "Pt": 33.1, "Al": 13.0}}, "ground_state": {"method": "r²SCAN", "program": "our DFT code", "energy_above_hull_meV_per_atom": 47, "magnetic_order": "none"}, "run_times": {"this_property": ["Our DFT code, r²SCAN single point with Bader charges (10 atoms, 504 k-points): 29 s on 4 vCPUs (AMD EPYC)."]}}